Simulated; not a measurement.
{"formula": "Ba3Sc2O5Te", "space_group": "P4/mmm", "property": "lattice thermal conductivity", "of": {"temperature_K": 600}, "method": {"name": "the phonons' Boltzmann equation with three-phonon, four-phonon and isotope scattering, and wave-like tunnelling between branches, on forces from r²SCAN", "program": "The DFT code, phono3py 4.13 and FourPhonon 1.3, with our own scripts for the force constants", "known_error": "In our test of r²SCAN near 300 K on 7 crystals with such strongly damped phonons, it was typically a factor of 1.4 from the measured value, and mostly too low."}, "notes": ["The crystal is taken as perfectly ordered, and any mixing of its elements on one kind of site, as in a solid solution, would usually lower the conductivity, and greatly if their masses differ widely.", "The conductivity is a mean over directions, for the perfect lattice as it is at 0 K, whether or not that survives to this temperature.", "The force constants were fitted to the forces in 80 randomly displaced supercells, with Born charges found by perturbation theory with r²SCAN.", "The strongest bonds set the cubic forces' share, which says little of a loosely held atom.", "The carriers' medians are weighted by the heat that each mode carries, and that of the free path needn't be the product of the other two. These medians follow whichever modes still carry the heat, so more scattering can raise them.", "The carriers' speed along a direction is only its part that way, and the figures that name no direction are of the mean.", "Branches are counted from the lowest at each wavevector.", "The phonons' mesh has 845 wavevectors, and a listed mode's share of the heat is that of all its equivalent wavevectors together. The modes nearest Γ also stand for the longer waves that the mesh misses, so their shares, and those of the lowest frequencies, depend on the mesh. The four-phonon rates are sampled at random, so the lifetime and share of a mode that is scattered mostly that way can be far off.", "Tunnelling between branches is in the conductivity, and is left out of the shares of the heat and of the medians.", "An element's sites are numbered in the order in which the structure lists them.", "Wavevectors q are in the reciprocal axes of the conventional cell.", "The values leave out spin–orbit coupling.", "The remaining notes are on the crystal's structure and ground state.", "The gap in r²SCAN is typically 20 to 30% too narrow, by our tests.", "With spin–orbit coupling a gap in r²SCAN is usually too narrow, so it needn't be nearer the real one than the gap without."], "caution": "Some of these results are doubtful; see the notes after them.", "structure": {"cell": {"a": 4.211, "c": 11.828}, "sites": [["Ba", "1a", 0, 0, 0], ["Ba", "2g", 0, 0, 0.3321], ["Sc", "2h", 0.5, 0.5, 0.1663], ["O", "1c", 0.5, 0.5, 0], ["O", "4i", 0, 0.5, 0.1886], ["Te", "1d", 0.5, 0.5, 0.5]], "relaxed_in": "r²SCAN", "starting_structure": "a calculated one, made by putting other elements into a structure from the Materials Project or the Crystallography Open Database and relaxing it with the learned potential PET-OMat"}, "values": {"conductivity_W_per_m_K": 2.0, "conductivity_by_axis_W_per_m_K": {"a": 2.4, "b": 2.4, "c": 1.2}, "isotopically_pure_conductivity_W_per_m_K": 2.0, "conductivity_in_100_nm_grains_W_per_m_K": 1.7, "conductivity_by_axis_within_one_100_nm_grain_W_per_m_K": {"a": 2.1, "b": 2.1, "c": 0.89}, "frequency_below_which_heat_is_carried_in_100_nm_grains_cm-1": {"50%": 82, "90%": 338}, "percent_of_heat_by_the_lowest_three_branches_in_100_nm_grains": 40, "lattice_thermal_diffusivity_mm2_per_s": 0.96, "isochoric_heat_capacity_MJ_per_m3_K": 2.09, "heat_carriers": {"median_free_path_nm": 6.3, "median_speed_km_per_s": 2.5, "median_lifetime_ps": 3.8, "percent_of_heat_capacity_that_carries_half_the_heat": 1.8}, "heat_carriers_along_the_best_direction": {"median_speed_km_per_s": 2.0, "median_lifetime_ps": 2.9, "percent_of_heat_capacity_that_carries_half_the_heat": 1.9}, "heat_carriers_along_the_worst_direction": {"median_speed_km_per_s": 1.8, "median_lifetime_ps": 9.0, "percent_of_heat_capacity_that_carries_half_the_heat": 0.16}, "frequency_below_which_heat_is_carried_cm-1": {"50%": 62, "90%": 320}, "percent_of_heat_by_frequency_cm-1": {"0 to 50": 42, "50 to 100": 22, "100 to 150": 6, "150 to 200": 3, "200 to 250": 7, "250 to 300": 7, "300 to 350": 6, "350 to 400": 3, "over 400": 5}, "percent_of_heat_by_branch": {"1": 15, "2": 16, "3": 19, "4": 5, "5": 3, "6": 2, "7 to 33": 39}, "modes_that_carry_the_most_heat": [{"branch": 3, "at": "q = (1/13, 0, 0)", "equivalent_wavevectors": 4, "frequency_cm-1": 31, "speed_km_per_s": 4.9, "lifetime_ps": 22, "percent_of_heat": 5.6}, {"branch": 3, "at": "q = (0, 0, 1/5)", "equivalent_wavevectors": 2, "frequency_cm-1": 23, "speed_km_per_s": 4.0, "lifetime_ps": 48, "percent_of_heat": 3.8}, {"branch": 1, "at": "q = (1/13, 0, 1/5)", "equivalent_wavevectors": 8, "frequency_cm-1": 21, "speed_km_per_s": 2.4, "lifetime_ps": 35, "percent_of_heat": 3.5}, {"branch": 3, "at": "q = (1/13, 0, 1/5)", "equivalent_wavevectors": 8, "frequency_cm-1": 39, "speed_km_per_s": 4.5, "lifetime_ps": 9.0, "percent_of_heat": 3.2}, {"branch": 2, "at": "q = (1/13, 0, 0)", "equivalent_wavevectors": 4, "frequency_cm-1": 22, "speed_km_per_s": 3.5, "lifetime_ps": 21, "percent_of_heat": 2.7}, {"branch": 3, "at": "q = (1/13, 1/13, 0)", "equivalent_wavevectors": 4, "frequency_cm-1": 48, "speed_km_per_s": 4.9, "lifetime_ps": 7.7, "percent_of_heat": 1.7}, {"branch": 3, "at": "q = (1/13, 1/13, 1/5)", "equivalent_wavevectors": 8, "frequency_cm-1": 53, "speed_km_per_s": 4.6, "lifetime_ps": 5.0, "percent_of_heat": 1.7}, {"branch": 2, "at": "q = (1/13, 0, 1/5)", "equivalent_wavevectors": 8, "frequency_cm-1": 27, "speed_km_per_s": 3.2, "lifetime_ps": 9.3, "percent_of_heat": 1.6}], "heat_capacity_weighted_anharmonic_linewidth_percent_of_frequency": 5.5, "cubic_forces_at_classical_thermal_displacements_percent_of_harmonic": 21, "four_phonon_percent_of_heat_carrying_phonons_scattering": 18, "tunnelling_percent_of_conductivity": 16}, "ground_state": {"method": "r²SCAN", "program": "dft", "energy_above_hull_meV_per_atom": 0, "magnetic_order": "none"}, "notes_on_the_results": {"notes": ["The conductivity would be 21% higher without four-phonon scattering, and 1% lower in the relaxation-time approximation.", "Our own correction for the longest sound waves, which phono3py's mesh samples poorly, gives 10% of the conductivity.", "The grains' walls are taken to scatter every phonon. The conductivity in grains includes 0.33 W/(m K) of tunnelling, which was calculated again with the walls' scattering added to the modes' widths. The values by axis within one grain include tunnelling.", "Tunnelling isn't calculated again for the mean values without four-phonon scattering and with one isotope of each element, but is held at 0.33 W/(m K).", "By the fitted force constants, the lowest optical mode at Γ is 66 cm⁻¹, moving the atoms mostly perpendicular to c, with 75% of its kinetic energy on Ba (66% on Ba1) and 23% on Te; and the lowest mode of the waves that double the cell, at Z, is 35 cm⁻¹, moving the atoms mostly perpendicular to c, with 72% of its kinetic energy on Ba (41% on Ba1 and 31% on Ba2), 16% on Sc and 12% on O. Under 40 cm⁻¹ the fit can be off by tens of cm⁻¹, and can hide a weak instability. A mode can be low because its atoms are heavy, so these shares needn't show which atom is held most loosely.", "At 600 K its phonons are strongly damped. Heat then also shifts their frequencies, which is left out, and can change the value by a third or more.", "A separate calculation of its harmonic spectrum, by frozen waves, found no imaginary mode at its own wavevectors."]}, "run_times": {"this_property": ["Drawing of randomly displaced supercells: 1 s on 4 vCPUs (AMD EPYC).", "r²SCAN single point, 82 runs: from 10 s (33 atoms, 4 k-points) to 32 s (55 atoms, 4 k-points) on 4 vCPUs (AMD EPYC), summing to 25 min.", "r²SCAN single point, 2 runs (55 atoms, 2×2×2 k-mesh): 13 s each on 16 vCPUs (AMD EPYC).", "r²SCAN DFPT permittivity and Born charges with their ground state (11 atoms, 100 k-points, further k-points of its own for the field's response): 16 s on 16 vCPUs (AMD EPYC).", "phono3py and FourPhonon, phonon Boltzmann transport with three-phonon scattering and randomly sampled four-phonon processes, after a fit of force constants to given forces (11 atoms, 845 three-phonon q-points): 2.6 min on 16 vCPUs (Intel Xeon).", "Together these used 2.6 vCPU-hours."]}}